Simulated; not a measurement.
{"formula": "Ca3CrN3", "space_group": "Cmcm", "property": "shifts of the vibrations at Γ with pressure", "method": {"name": "harmonic modes at Γ, from force constants by displacements in r²SCAN, in cells with 2% less and more volume, with the shape and atoms relaxed, in the same magnetic order", "program": "The DFT code, with our own scripts for the modes and their slopes", "known_error": "We haven't tested a magnet's slopes against measurement, but in 14 insulators without moments, half of 62 measured slopes, all under 10 cm⁻¹ per GPa, were met within 0.4."}, "notes": ["A Grüneisen parameter is −d ln ν/d ln V, and a slope is that times the frequency over the bulk modulus, both at zero pressure and 0 K.", "In our tests, two codes' Grüneisen parameters differed by up to 0.15 for lines above 170 cm⁻¹, and mostly by up to 0.4 for those from 90 to 150, and none under 90 was compared. For a line near 90 cm⁻¹ that pressure softens fast, they were −5.9 and −4.4.", "Polar modes are taken at their transverse frequencies.", "The remaining notes are on the crystal's structure and ground state.", "r²SCAN can choose the wrong magnetic order, or give one to a crystal that really has none."], "caution": "The crystal's structure or ground state is in some doubt; see the notes after the results.", "structure": {"cell": {"a": 8.437, "b": 10.201, "c": 5.018}, "sites": [["Ca", "4c", 0, 0.1078, 0.25], ["Ca", "8g", 0.2157, 0.3828, 0.25], ["Cr", "4c", 0, 0.6951, 0.25], ["N", "4c", 0, 0.8751, 0.25], ["N", "8g", 0.1914, 0.628, 0.25]], "relaxed_in": "r²SCAN", "starting_structure": "a measured one from the Crystallography Open Database"}, "values": {"highest_mode_slope_cm-1_per_GPa": 4.2, "highest_mode_gruneisen_parameter": 0.51, "least_gruneisen_parameter_of_modes_from_50_cm-1": 0.12, "modes": [{"frequency_cm-1": 91, "symmetry": "B1g", "allowed_in": "Raman", "gruneisen_parameter": 4.6, "slope_cm-1_per_GPa": 4.4, "kinetic_energy_and_motion": "Ca 82%"}, {"frequency_cm-1": 148, "symmetry": "B3u", "allowed_in": "infrared", "gruneisen_parameter": 2.9, "slope_cm-1_per_GPa": 4.7, "kinetic_energy_and_motion": "Ca 86%"}, {"frequency_cm-1": 168, "symmetry": "B1g", "allowed_in": "Raman", "gruneisen_parameter": 0.5, "slope_cm-1_per_GPa": 0.9, "kinetic_energy_and_motion": "Ca 73%, Cr 18%"}, {"frequency_cm-1": 172, "symmetry": "Ag", "allowed_in": "Raman", "gruneisen_parameter": 0.12, "slope_cm-1_per_GPa": 0.2, "kinetic_energy_and_motion": "Ca 60%, Cr 26%"}, {"frequency_cm-1": 177, "symmetry": "B3g", "allowed_in": "Raman", "gruneisen_parameter": 0.61, "slope_cm-1_per_GPa": 1.2, "kinetic_energy_and_motion": "Cr 60%, Ca 36%"}, {"frequency_cm-1": 180, "symmetry": "B2g", "allowed_in": "Raman", "gruneisen_parameter": 0.86, "slope_cm-1_per_GPa": 1.7, "kinetic_energy_and_motion": "Ca 89%"}, {"frequency_cm-1": 189, "symmetry": "B1u", "allowed_in": "infrared", "gruneisen_parameter": 0.44, "slope_cm-1_per_GPa": 0.9, "kinetic_energy_and_motion": "Ca 82%"}, {"frequency_cm-1": 201, "symmetry": "B1g", "allowed_in": "Raman", "gruneisen_parameter": 2.35, "slope_cm-1_per_GPa": 5.1, "kinetic_energy_and_motion": "Ca 75%, N 20%"}, {"frequency_cm-1": 202, "symmetry": "B3g", "allowed_in": "Raman", "gruneisen_parameter": 0.35, "slope_cm-1_per_GPa": 0.8, "kinetic_energy_and_motion": "Ca 61%, Cr 24%"}, {"frequency_cm-1": 203, "symmetry": "B2u", "allowed_in": "infrared", "gruneisen_parameter": 1.55, "slope_cm-1_per_GPa": 3.4, "kinetic_energy_and_motion": "Ca 98%"}, {"frequency_cm-1": 207, "symmetry": "B3u", "allowed_in": "infrared", "gruneisen_parameter": 2.33, "slope_cm-1_per_GPa": 5.2, "kinetic_energy_and_motion": "Ca 65%, N 30%"}, {"frequency_cm-1": 209, "symmetry": "Au", "allowed_in": "neither Raman nor infrared", "gruneisen_parameter": 0.81, "slope_cm-1_per_GPa": 1.8, "kinetic_energy_and_motion": "Ca 92%"}, {"frequency_cm-1": 213, "symmetry": "Ag", "allowed_in": "Raman", "gruneisen_parameter": 1.15, "slope_cm-1_per_GPa": 2.6, "kinetic_energy_and_motion": "Ca 69%, Cr 24%"}, {"frequency_cm-1": 218, "symmetry": "B1g", "allowed_in": "Raman", "gruneisen_parameter": 0.66, "slope_cm-1_per_GPa": 1.6, "kinetic_energy_and_motion": "Ca 39%, Cr 34%, N 26%"}, {"frequency_cm-1": 219, "symmetry": "B2u", "allowed_in": "infrared", "gruneisen_parameter": 1.89, "slope_cm-1_per_GPa": 4.4, "kinetic_energy_and_motion": "Ca 52%, Cr 28%, N 20%"}, {"frequency_cm-1": 227, "symmetry": "B1u", "allowed_in": "infrared", "gruneisen_parameter": 1.69, "slope_cm-1_per_GPa": 4.1, "kinetic_energy_and_motion": "Cr 64%, Ca 35%"}, {"frequency_cm-1": 241, "symmetry": "Ag", "allowed_in": "Raman", "gruneisen_parameter": 2.47, "slope_cm-1_per_GPa": 6.4, "kinetic_energy_and_motion": "Ca 69%, N 19%"}, {"frequency_cm-1": 278, "symmetry": "B3g", "allowed_in": "Raman", "gruneisen_parameter": 1.99, "slope_cm-1_per_GPa": 5.9, "kinetic_energy_and_motion": "Ca 83%"}, {"frequency_cm-1": 278, "symmetry": "B3u", "allowed_in": "infrared", "gruneisen_parameter": 0.74, "slope_cm-1_per_GPa": 2.2, "kinetic_energy_and_motion": "Ca 69%, N 20%"}, {"frequency_cm-1": 287, "symmetry": "B2u", "allowed_in": "infrared", "gruneisen_parameter": 0.85, "slope_cm-1_per_GPa": 2.6, "kinetic_energy_and_motion": "Ca 90%"}, {"frequency_cm-1": 305, "symmetry": "B1u", "allowed_in": "infrared", "gruneisen_parameter": 1.92, "slope_cm-1_per_GPa": 6.3, "kinetic_energy_and_motion": "N 85%"}, {"frequency_cm-1": 307, "symmetry": "Ag", "allowed_in": "Raman", "gruneisen_parameter": 0.92, "slope_cm-1_per_GPa": 3.0, "kinetic_energy_and_motion": "Ca 97%"}, {"frequency_cm-1": 307, "symmetry": "B3u", "allowed_in": "infrared", "gruneisen_parameter": 1.55, "slope_cm-1_per_GPa": 5.1, "kinetic_energy_and_motion": "N 70%, Ca 19%; turns CrN₃ groups"}, {"frequency_cm-1": 308, "symmetry": "B3g", "allowed_in": "Raman", "gruneisen_parameter": 1.92, "slope_cm-1_per_GPa": 6.3, "kinetic_energy_and_motion": "N 81%, Ca 19%; turns CrN₃ groups"}, {"frequency_cm-1": 311, "symmetry": "B2g", "allowed_in": "Raman", "gruneisen_parameter": 2.1, "slope_cm-1_per_GPa": 7.0, "kinetic_energy_and_motion": "N 89%; turns CrN₃ groups"}, {"frequency_cm-1": 318, "symmetry": "B1g", "allowed_in": "Raman", "gruneisen_parameter": 1.6, "slope_cm-1_per_GPa": 5.4, "kinetic_energy_and_motion": "N 74%, Ca 23%; turns CrN₃ groups"}, {"frequency_cm-1": 321, "symmetry": "Au", "allowed_in": "neither Raman nor infrared", "gruneisen_parameter": 1.95, "slope_cm-1_per_GPa": 6.7, "kinetic_energy_and_motion": "N 92%; turns CrN₃ groups"}, {"frequency_cm-1": 333, "symmetry": "B1u", "allowed_in": "infrared", "gruneisen_parameter": 1.71, "slope_cm-1_per_GPa": 6.1, "kinetic_energy_and_motion": "N 81%"}, {"frequency_cm-1": 348, "symmetry": "B2u", "allowed_in": "infrared", "gruneisen_parameter": 0.7, "slope_cm-1_per_GPa": 2.6, "kinetic_energy_and_motion": "N 82%; bends CrN₃ groups"}, {"frequency_cm-1": 375, "symmetry": "B3g", "allowed_in": "Raman", "gruneisen_parameter": 1.08, "slope_cm-1_per_GPa": 4.3, "kinetic_energy_and_motion": "N 92%; bends CrN₃ groups"}, {"frequency_cm-1": 380, "symmetry": "Ag", "allowed_in": "Raman", "gruneisen_parameter": 0.47, "slope_cm-1_per_GPa": 1.9, "kinetic_energy_and_motion": "N 87%; bends CrN₃ groups"}, {"frequency_cm-1": 431, "symmetry": "B3u", "allowed_in": "infrared", "gruneisen_parameter": 0.51, "slope_cm-1_per_GPa": 2.4, "kinetic_energy_and_motion": "N 84%; bends CrN₃ groups"}, {"frequency_cm-1": 457, "symmetry": "B1g", "allowed_in": "Raman", "gruneisen_parameter": 0.91, "slope_cm-1_per_GPa": 4.4, "kinetic_energy_and_motion": "N 93%; bends CrN₃ groups"}, {"frequency_cm-1": 642, "symmetry": "B2u", "allowed_in": "infrared", "gruneisen_parameter": 1.0, "slope_cm-1_per_GPa": 6.9, "kinetic_energy_and_motion": "N 75%, Cr 25%; stretches Cr–N antisymmetrically"}, {"frequency_cm-1": 660, "symmetry": "B1g", "allowed_in": "Raman", "gruneisen_parameter": 0.43, "slope_cm-1_per_GPa": 3.1, "kinetic_energy_and_motion": "N 65%, Cr 33%; stretches Cr–N antisymmetrically"}, {"frequency_cm-1": 668, "symmetry": "Ag", "allowed_in": "Raman", "gruneisen_parameter": 0.91, "slope_cm-1_per_GPa": 6.5, "kinetic_energy_and_motion": "N 74%, Cr 25%; stretches Cr–N antisymmetrically"}, {"frequency_cm-1": 722, "symmetry": "B3u", "allowed_in": "infrared", "gruneisen_parameter": 0.49, "slope_cm-1_per_GPa": 3.8, "kinetic_energy_and_motion": "N 73%, Cr 26%; stretches Cr–N antisymmetrically"}, {"frequency_cm-1": 780, "symmetry": "Ag", "allowed_in": "Raman", "gruneisen_parameter": 0.58, "slope_cm-1_per_GPa": 4.9, "kinetic_energy_and_motion": "N 97%; stretches Cr–N symmetrically"}, {"frequency_cm-1": 782, "symmetry": "B2u", "allowed_in": "infrared", "gruneisen_parameter": 0.51, "slope_cm-1_per_GPa": 4.2, "kinetic_energy_and_motion": "N 93%; stretches Cr–N"}], "bulk_modulus_GPa": 93, "percent_change_of_axes_for_1_percent_of_volume": {"a": 0.33, "b": 0.35, "c": 0.32}}, "ground_state": {"method": "r²SCAN", "program": "dft", "energy_above_hull_meV_per_atom": 0, "magnetic_order": "antiferromagnetic"}, "notes_on_the_results": {"notes": ["A separate calculation of its harmonic spectrum, by frozen waves, found no imaginary mode at its own wavevectors.", "The remaining notes are on the crystal's structure and ground state.", "An estimate puts this formula's other structure higher. It rests on a stored DFT result in the DFT code's r²SCAN+rVV10, shifted by a fit to the scale of the DFT code's r²SCAN. Only the shift depends on a structure that a learned potential relaxed.", "Without a U, the gap in r²SCAN of a compound with moments on an open d shell can be several times too narrow."]}, "run_times": {"this_property": ["r²SCAN relaxation in a fixed cell, 6 runs (14 atoms, 192 k-points, spin-polarised): from 19 s (2 steps) to 74 s (5 steps) on 16 vCPUs, summing to 3.9 min.", "r²SCAN finite-difference Γ-point phonons with their ground state, 3 runs (14 atoms, 192 k-points, spin-polarised): 9.2 to 15 min each on 16 vCPUs (AMD EPYC), summing to 38 min.", "Together these used 11 vCPU-hours."]}}